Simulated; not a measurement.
{"formula": "Ag12Au3Ga", "space_group": "P4/mmm", "property": "Bader charges", "method": {"name": "r²SCAN, with Bader's analysis of the density", "program": "our DFT code", "known_error": "In our tests on over 100 crystals, our DFT code's and VASP's mean charges of an element differed by 0.01 e in the median, and by about 0.3 e at most, in perchlorates, where our DFT code's match a calculation with all the electrons."}, "notes": ["Sites are numbered by element in the order of the structure's list, and are given only where an element's atoms differ by 0.05 e or more.", "A Bader charge is not an oxidation state: in a salt it's usually smaller, and in an alloy it also counts how the atoms share the space.", "Our own script averages the atoms' charges, and gives any maximum of the density on a bond between two like atoms of a non-metal or metalloid to those atoms.", "Electrons between the atoms, as in an electride, count as an atom's unless the density has a maximum there.", "The values leave out spin–orbit coupling."], "values": {"mean_charges_e": {"Ag": 0.07, "Au": -0.37, "Ga": 0.28}, "charges_of_unlike_sites_e": {"Ag1": 0.12, "Ag2": -0.08, "Ag3": 0.12, "Ag4": 0.12, "Ag5": 0.02}, "mean_basin_volumes_Å3": {"Ag": 16.7, "Au": 19.9, "Ga": 15.6}}, "structure": {"cell": {"a": 4.107, "c": 16.339}, "sites": [["Ag", "1a", 0, 0, 0], ["Ag", "1b", 0, 0, 0.5], ["Ag", "2g", 0, 0, 0.2517], ["Ag", "4i", 0, 0.5, 0.1256], ["Ag", "4i", 0, 0.5, 0.3774], ["Au", "1c", 0.5, 0.5, 0], ["Au", "2h", 0.5, 0.5, 0.2508], ["Ga", "1d", 0.5, 0.5, 0.5]], "relaxed_in": "r²SCAN", "starting_structure": "a calculated one from the Alexandria database"}, "ground_state": {"method": "r²SCAN", "program": "our DFT code", "energy_above_hull_meV_per_atom": 21, "magnetic_order": "none"}, "run_times": {"this_property": ["Our DFT code, r²SCAN single point with Bader charges (16 atoms, 768 k-points): 15 s on 16 vCPUs (AMD EPYC)."]}}